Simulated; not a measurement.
{"property": "binding energies and charge levels of a defect pair", "host": "wurtzite AlN", "formula": "AlN", "space_group": "P6_3mc", "defect": "Ga on a site of Al next to an interstitial H", "symbol": "Ga_Al–H_i", "method": "The defects' values and the gaps are calculated by DFT, and not measured. The main ones are the hybrid HSE06's, with PBE0's and r²SCAN's beside them where those were obtained. The program is the DFT code, a plane-wave PAW code, at 420 eV, with one mean-value k-point in each supercell. In every functional the cell is held at r²SCAN's lattice, and the host's sites and the distances between them are r²SCAN's. At each charge r²SCAN relaxed many starts in the small cell (sites, bonds made or broken, spins and random moves), and the best of those in the main cell. HSE06 then relaxed the best few at the charges that might be stable, with further starts where a carrier might settle on one atom. PBE0, whose gap is wider, relaxed HSE06's lowest states again. Charged cells have Kumagai and Oba's correction (Phys. Rev. B 89, 195205), by our own code, with the static permittivity. Band edges are the perfect crystal's in the same functional, a hybrid's from a coarse mesh plus r²SCAN's change to a fine one, and they aren't shifted to the measured gap. As a check of the size, r²SCAN's lowest structures were relaxed again in the large cell. There is no spin–orbit coupling, dispersion term or vibrational energy. Each run's spin is collinear and fixed. Open shells with no net spin were tried only on dangling bonds in a covalent crystal, or where some moments had turned over by themselves. Holes on separate anions were mostly tried only with parallel spins, so their net spin is undecided.", "known_error": "Against 60 measured levels of pairs, most of them in Si and none a deep one in an oxide, this method's HSE06 missed by 0.09 eV on average and by at most 0.42, so close levels or spins may be in the wrong order, and 14 of the 60 came out metastable or at or beyond a band's edge. Against 18 measured binding energies HSE06 missed by 0.21 eV on average and by at most 0.74, nearly always binding too strongly. Other functionals' values weren't checked against measurements. Levels in wide-gap oxides and nitrides are probably less sure, since they move with the share of exact exchange. The large cell moved about 95% of r²SCAN's levels and bindings by 0.09 eV or less, though it tends to move a layered host's further. Searching 61 defects again, with three times the random moves, found a lower state in HSE06 for 5 of them, by 0.2 to 0.5 eV, and at 7 of 183 stable charges.", "definitions": "The two parts are nearest neighbours of their kinds of site, and an interstitial lies beside its partner or on an atom beside it. A binding energy is the separate parts' energy less the pair's, so it's positive where they attract. At a fixed charge the parts share it in the cheapest way that their counted states allow, which may leave a hole (h⁺) or an electron (e⁻) to the crystal. At a given Fermi level each has its own stable charge, and electrons come and go at that level. A neutral defect is the lowest of its neutral state and its charged ones with their carriers given to the crystal, at the band's edge or self-trapped. Each charge has the lowest sites, shape and spin that were found for it, so a level may join states on unlike sites. Levels are thermodynamic. Stable charges, structures and unlabelled values are HSE06's. A level at or just beyond an edge is of a localised state, and may lie inside the real gap, above all where HSE06's is too narrow. Another functional's values are for the same charges, from its own valence band, and may lie outside its own gap. They're left out where no such state was obtained in it, or its lowest isn't counted. A state isn't counted if a carrier has over 30% of its weight spread on the far half of the atoms, so shallow, hydrogen-like levels are missing, and such a donor or acceptor shows as charged across the gap. Nor is one in which the host breaks down at an extreme charge, by joining its anions with more holes than the parts bring or by further atoms leaving their sites, though most that have a milder charge's shape do count, as do most pairs with v_O at +2. Such states weren't searched in full. A state's energy is its cell's less the perfect cell's, with its electrons exchanged at the valence band's top and no reservoir for its atoms. Its nearest atoms are in Å from its middle. An atom's moment is the spin in its share of the cell, which can be a neighbour's dangling bond's. A small v is a vacancy.", "notes_with_values_in_HSE06_unless_they_name_another_method": [], "band_gap_eV": {"HSE06": 5.6, "PBE0": 6.32, "r2SCAN": 4.88}, "binding_energies": {"at_fixed_charge": [{"reaction": "Ga_Al(0) + H_i(+1) → Ga_Al–H_i(+1)", "binding_eV": {"HSE06": 0.0, "PBE0": 0.0, "r2SCAN": 0.02, "r2SCAN_in_the_large_cell": 0.02}}, {"reaction": "Ga_Al(0) + H_i(-1) → Ga_Al–H_i(-1)", "binding_eV": {"HSE06": 0.04, "PBE0": 0.04, "r2SCAN": 0.04, "r2SCAN_in_the_large_cell": 0.04}}], "by_fermi_level_in_HSE06": [{"fermi_level": "the valence band's top", "reaction": "Ga_Al(0) + H_i(+1) → Ga_Al–H_i(+1)", "binding_eV": {"HSE06": 0.0}}, {"fermi_level": "mid-gap", "reaction": "Ga_Al(0) + H_i(+1) → Ga_Al–H_i(+1)", "binding_eV": {"HSE06": 0.0}}, {"fermi_level": "the conduction band's bottom", "reaction": "Ga_Al(0) + H_i(-1) → Ga_Al–H_i(-1)", "binding_eV": {"HSE06": 0.04}}], "between_neutral_defects_in_HSE06": {"binding_eV": {"HSE06": 0.01}, "with_their_carriers_in_the_crystal": []}}, "stable_charges_in_HSE06": [1, -1], "charge_transition_levels": [{"transition": "(+1/-1)", "above_valence_band_eV": {"HSE06": 3.21, "PBE0": 3.59, "r2SCAN": 2.6, "r2SCAN_in_the_large_cell": 2.61}, "below_conduction_band_in_HSE06_eV": 2.39}], "levels_of_metastable_charges_between": [{"transition": "(+1/0)", "above_valence_band_eV": {"HSE06": 4.06, "r2SCAN": 3.36}, "below_conduction_band_in_HSE06_eV": 1.54}, {"transition": "(0/-1)", "above_valence_band_eV": {"HSE06": 2.37, "r2SCAN": 1.85}, "below_conduction_band_in_HSE06_eV": 3.23}], "parts_alone": {"Ga_Al": {"stable_charges_in_HSE06": [0], "charge_transition_levels": []}, "H_i": {"stable_charges_in_HSE06": [1, -1], "charge_transition_levels": [{"transition": "(+1/-1)", "above_valence_band_eV": {"HSE06": 3.23, "PBE0": 3.61, "r2SCAN": 2.62, "r2SCAN_in_the_large_cell": 2.62}, "below_conduction_band_in_HSE06_eV": 2.37}], "levels_of_metastable_charges_between": [{"transition": "(+1/0)", "above_valence_band_eV": {"HSE06": 4.07, "r2SCAN": 3.36}, "below_conduction_band_in_HSE06_eV": 1.53}, {"transition": "(0/-1)", "above_valence_band_eV": {"HSE06": 2.39, "r2SCAN": 1.87}, "below_conduction_band_in_HSE06_eV": 3.2}]}}, "states": [{"method": "HSE06", "charge": 1, "stable_for_fermi_levels_eV": [0.0, 3.21], "net_spin_μB": 0, "structure": "One H lies between the sites, with 1 N at 1.00 Å. One Ga lies on a 4-fold site of Al, with 4 N at 1.92 to 1.94 Å and 1 H at 2.40 Å. Those two atoms are 2.40 Å apart. Of the host's other atoms, these have drawn together: N–Al from 3.08 to 2.09 Å. Of the host's other atoms, these have drawn apart: Al–N from 1.90 to 2.97 Å.", "energy_eV": {"HSE06": -3260.593}, "of_which_Kumagai_Oba_correction_eV": 0.255, "nearest_atoms": ["H 0.83 0.50 -0.71", "Ga -0.83 -0.50 0.71", "N 0.81 0.45 0.29", "N -2.37 0.44 0.04", "N -0.78 -2.30 0.04", "N -0.79 -0.47 2.64", "Al 0.76 0.42 -2.68", "Al 0.77 2.29 0.73", "Al 2.38 -0.50 0.72", "N 0.77 2.24 -2.49", "N 2.35 -0.49 -2.50", "N -0.82 -0.49 -2.50"], "next_state_found": {"method": "HSE06", "higher_by_eV": {"HSE06": 0.11}, "net_spin_μB": 0, "structure": "One Ga lies on a 4-fold site of Al, with 4 N at 1.88 to 2.10 Å and 1 H at 1.99 Å. One H lies between the sites, with 1 N at 1.03 Å. Those two atoms are 1.99 Å apart."}}, {"method": "HSE06", "charge": 0, "stable_for_fermi_levels_eV": null, "net_spin_μB": 1, "structure": "One Ga lies on a 4-fold site of Al, with 4 N at 1.93 to 1.95 Å and 1 H at 2.46 Å. One H lies between the sites, with 3 Al at 1.97 Å and 6 N at 2.11 to 2.33 Å. Those two atoms are 2.46 Å apart. Its largest moments, in μB, are 0.54 on H.", "energy_eV": {"HSE06": -3256.538}, "of_which_Kumagai_Oba_correction_eV": 0}, {"method": "HSE06", "charge": -1, "stable_for_fermi_levels_eV": [3.21, 5.6], "net_spin_μB": 0, "structure": "One Ga lies on a 4-fold site of Al, with 4 N at 1.94 to 1.96 Å. One H lies between the sites, with 3 Al at 1.75 to 1.76 Å. Those two atoms are 2.59 Å apart.", "energy_eV": {"HSE06": -3254.171}, "of_which_Kumagai_Oba_correction_eV": 0.143, "nearest_atoms": ["Ga 0.77 -0.45 0.94", "H -0.77 0.45 -0.94", "Al -0.78 -1.21 -1.53", "Al -2.20 1.27 -1.53", "Al 0.66 1.28 -1.53", "N -0.81 -1.41 0.38", "N 0.81 1.41 0.38", "N 2.37 -1.37 0.31", "N 0.78 -0.45 2.90", "N -2.36 1.36 0.40", "N 0.86 -0.49 -2.23", "N -2.40 -0.49 -2.23", "N -0.78 2.33 -2.23", "Al -0.78 2.24 0.94", "Al -2.33 -0.45 0.94"], "next_state_found": {"method": "HSE06", "higher_by_eV": {"HSE06": 0.23}, "net_spin_μB": 0, "structure": "One Ga lies on a 4-fold site of Al, with 1 H at 1.83 Å and 4 N at 1.96 to 2.02 Å. One H lies between the sites, with 2 Al at 1.74 Å and 1 Ga at 1.83 Å. Those two atoms are 1.83 Å apart."}}, {"method": "HSE06", "charge": -2, "stable_for_fermi_levels_eV": null, "net_spin_μB": 1, "structure": "One Ga lies on a 4-fold site of Al, with 4 N at 1.98 to 2.09 Å and 1 H at 2.46 Å. One H lies between the sites, with 3 Al at 1.78 to 1.79 Å. Those two atoms are 2.46 Å apart. Its largest moments, in μB, are 0.20 on Ga, 0.12 on Al, 0.12 on Al, 0.10 on N and 0.10 on N.", "energy_eV": {"HSE06": -3247.467}, "of_which_Kumagai_Oba_correction_eV": 0.684}], "search": {"charges_tried": [-3, -2, -1, 0, 1, 2, 3], "r2SCAN_relaxations_in_the_small_cell": 360, "r2SCAN_relaxations_in_the_main_cell": 41, "HSE06_relaxations": 13}, "host_crystal": {"lattice": "relaxed in r²SCAN", "primitive_cell_Å": ["3.1066 0.0000 0.0000", "-1.5533 2.6904 0.0000", "0.0000 0.0000 4.9785"], "atoms_Å": ["Al 0.0000 1.7936 0.0010", "Al 1.5533 0.8968 2.4902", "N 0.0000 1.7936 1.9008", "N 1.5533 0.8968 4.3900"], "static_permittivity_in_r2SCAN_xx_yy_zz": [7.7, 7.7, 9.1], "supercells": {"small": {"atoms": 72, "nearest_image_Å": 9.6}, "main": {"atoms": 160, "nearest_image_Å": 12.4, "matrix": [[-4, 0, 0], [1, -2, 2], [2, 5, 0]], "k_point": [0.188, 0.145, 0.25]}, "large": {"atoms": 320, "nearest_image_Å": 15.9}}}, "run_times": ["search of many r²SCAN relaxations, four at a time, in the small cell, 10 runs (72 to 73 atoms): 413 to 830 s each on 16 vCPUs (AMD EPYC, Intel Xeon).", "r²SCAN relaxation, in the main cell, 42 runs: 26 to 180 s each on 8 vCPUs (AMD EPYC, Intel Xeon).", "HSE06 band edges, in the primitive cell (4 atoms): 8 s on 32 vCPUs (AMD EPYC).", "r²SCAN band edges, in the primitive cell, 2 runs (4 atoms): 6 to 10 s each on 32 vCPUs (AMD EPYC).", "HSE06 relaxation, in the main cell, 14 runs: 5 to 11 s each on one H100.", "r²SCAN relaxation, in the large cell: 29 s on 32 vCPUs (AMD EPYC).", "r²SCAN relaxation, in the large cell, 2 runs: 5 s each on one H100.", "PBE0 relaxation, in the main cell, 3 runs: 4 to 5 s each on one H100.", "PBE0 band edges, in the primitive cell (4 atoms): 9 s on 32 vCPUs (AMD EPYC)."]}